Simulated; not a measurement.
{"formula": "BaSF6", "space_group": "C2", "property": "band gap", "method": {"name": "HSE06, without phonons or spin–orbit coupling, but for the values that name the coupling", "program": "dft"}, "notes": ["HSE06's band edges were sought on its k-mesh, at points where the ground state's bands lie at or near their edges, and where its own levels pointed to a narrower gap. So a place that symmetry doesn't fix is usually taken from those bands, and is only rough.", "Coordinates of k are in the reciprocal axes of the conventional cell."], "caution": "The crystal's structure or ground state is in some doubt; see the notes after the results.", "structure": {"cell": {"a": 6.283, "b": 7.353, "c": 5.308, "beta": 100.02}, "sites": [["Ba", "2a", 0, 0, 0], ["S", "2b", 0, 0.5464, 0.5], ["F", "4c", 0.0593, 0.395, 0.7152], ["F", "4c", 0.1763, 0.7127, 0.8575], ["F", "4c", 0.2327, 0.0294, 0.5523]], "relaxed_in": "r²SCAN", "starting_structure": "a calculated one from the Alexandria database"}, "values": {"band_gap_eV": 6.06, "gap_type": "indirect", "valence_top_at": "near k = (0.63, 0, 0.16)", "conduction_bottom_at": "zone-boundary point k = (0, 0, 0.5)", "least_direct_gap_eV": 6.22, "least_direct_gap_at": "near k = (0.47, 0, 0.28)", "band_gap_with_spin_orbit_eV": 6.05}, "ground_state": {"method": "r²SCAN", "program": "dft", "energy_above_hull_meV_per_atom": 119, "band_gap_eV": 4.78, "magnetic_order": "none"}, "notes_on_the_results": {"notes": ["The gap with spin–orbit coupling is HSE06's, less the 0.01 eV that the coupling takes from the gap in r²SCAN on this structure.", "The remaining notes are on the crystal's structure and ground state.", "The crystal's relaxation moved far from the starting structure."], "on_the_method": {"known_error": "In our tests on 19 halides to which it gave over 6 eV, HSE06 was 2 eV narrower than the measured gap on average."}}, "run_times": {"this_property": ["HSE06 single point with band energies (8 atoms, 45 k-points, bands at 7 k-points): 11 s on 16 vCPUs (AMD EPYC).", "r²SCAN+SOC single point with band energies (8 atoms, 81 k-points, with a search for the band edges over many further k-points): 12 s on 16 vCPUs (AMD EPYC).", "Together these used 6.1 vCPU-minutes.", "Of these, the runs added for a study of the band edges with spin–orbit coupling (methods run: r²SCAN+SOC) used 3.2 vCPU-minutes.", "A calculation may also rest on runs that weren't added for it."]}}